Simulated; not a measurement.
{"formula": "CuC8H16S4I", "space_group": "I4", "property": "Bader charges", "method": {"name": "r²SCAN+rVV10, with Bader's analysis of the density", "program": "our DFT code", "known_error": "In our tests on over 100 crystals, our DFT code's and VASP's mean charges of an element differed by 0.01 e in the median, and by about 0.3 e at most, in perchlorates, where our DFT code's match a calculation with all the electrons."}, "notes": ["A Bader charge is not an oxidation state: in a salt it's usually smaller, and in an alloy it also counts how the atoms share the space.", "Our own script averages the atoms' charges, and gives any maximum of the density on a bond between two like atoms of a non-metal or metalloid to those atoms.", "The values leave out spin–orbit coupling.", "The remaining notes are on the crystal's structure and ground state.", "r²SCAN binds monovalent Cu in halides too weakly against divalent Cu and the metal, by 0.3 to 0.5 eV for each Cu atom in our tests against measurement. So it makes the real CuCl, CuBr and CuI unstable, and halides with less Cu too stable.", "r²SCAN+rVV10 puts Cu's and Ag's filled d levels too high, so such a compound's gap is typically 0.6 to 1.1 eV too narrow, and can close."], "values": {"mean_charges_e": {"Cu": 0.49, "C": -0.1, "H": 0.07, "S": -0.04, "I": -0.61}, "mean_basin_volumes_Å3": {"Cu": 14.0, "C": 8.8, "H": 6.1, "S": 22.5, "I": 46.7}}, "structure": {"cell": {"a": 8.807, "c": 8.234}, "sites": [["Cu", "2a", 0, 0, -0.0121], ["C", "8c", 0.1097, 0.3145, 0.7823], ["C", "8c", 0.1836, 0.7939, 0.7209], ["H", "8c", 0.0776, 0.3869, 0.6802], ["H", "8c", 0.1169, 0.8539, 0.6291], ["H", "8c", 0.115, 0.6742, 0.3668], ["H", "8c", 0.1897, 0.2696, 0.1685], ["S", "8c", 0.0608, 0.7419, 0.8891], ["I", "2a", 0, 0, 0.3061]], "relaxed_in": "r²SCAN+rVV10", "starting_structure": "a measured one from the Crystallography Open Database"}, "ground_state": {"method": "r²SCAN+rVV10", "program": "our DFT code", "energy_above_hull_meV_per_atom": 68, "magnetic_order": "none"}, "run_times": {"this_property": ["Our DFT code, r²SCAN+rVV10 single point with Bader charges (30 atoms, 108 k-points): 13 s on 16 vCPUs (AMD EPYC)."]}}